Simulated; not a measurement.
{"formula": "PNF2", "space_group": "Cmc2_1", "property": "spontaneous polarisation and its reversal", "method": {"name": "r²SCAN+rVV10, by the Berry phase along a path from a relaxed non-polar structure, at 0 K", "program": "The DFT code, with our own scripts for that structure, the path, the branch and the barrier", "known_error": "In our tests on 22 ferroelectric phases, the polarisation at 0 K was typically 28% from the one measured at finite temperature and usually too high, by half or more in all five with barriers under 5 meV per atom. At worst it was 6.6 times the measured one in SrBi₂Ta₂O₉ and 3.5 times in Sn₂P₂S₆, or 1.9 and 2.3 times other published values, which we took up only after seeing those misses. No measurement tests the barrier or the field."}, "notes": ["The polarisation is the change from the reference, a non-polar structure halfway to the reversed crystal, on the one branch that the Berry phase follows over 6 points of a path from there to the crystal, which are interpolated and not relaxed. It is the charge that this route carries, and one that moves other atoms, or turns whole molecules, can give another size or the opposite sign.", "The reference was relaxed with its symmetry held, and is given with its own axes, origin and order of sites.", "Of two possible references that were found, DFT was given only the one that a learned potential, PET-OMat, chose after relaxing each itself. No value here is the potential's.", "The remaining notes are on the crystal's structure and ground state.", "The gap of a halide in r²SCAN+rVV10 is typically 25 to 35% too narrow, by our tests."], "caution": "Some of these results are doubtful; see the notes after them.", "values": {"spontaneous_polarisation_μC_per_cm2": 2.6, "switching_barrier_upper_bound_meV_per_atom": 19.0, "polar_well_depth_upper_bound_meV_per_atom": 16.3, "ideal_switching_field_upper_bound_MV_per_cm": null, "its_components_along_the_axes_μC_per_cm2": {"c": -2.6}, "quanta_between_branches_μC_per_cm2": {"c": 74.4}, "shifts_along_the_polarisation_Å": {"P": -0.34, "N": -0.65, "F": 0.0}, "reference_band_gap_eV": 5.7, "reference_energy_above_the_crystal_meV_per_atom": 16.3, "reference_structure": {"space_group": "Cmcm", "cell": {"a": 8.164, "b": 4.711, "c": 5.313}, "sites": [["P", "4c", 0, 0.1608, 0.25], ["N", "4a", 0, 0, 0], ["F", "8g", 0.1437, 0.3745, 0.25]]}}, "structure": {"cell": {"a": 8.373, "b": 5.143, "c": 4.907}, "sites": [["P", "4a", 0, 0.144, 0], ["N", "4a", 0, 0.0999, 0.3135], ["F", "8b", 0.1399, 0.3279, 0.9304]], "relaxed_in": "r²SCAN+rVV10", "starting_structure": "a calculated one from the Materials Project"}, "ground_state": {"method": "r²SCAN+rVV10", "program": "dft", "energy_above_hull_meV_per_atom": 0, "magnetic_order": "none"}, "notes_on_the_results": {"notes": ["The shifts of the crystal's sites run from the reference to the crystal, and are measured from the mean of the F atoms. The largest shift in any direction is 0.83 Å, of N.", "The path has a hump, 59% of the way from the crystal to the reference. It may be far smaller or absent on a better path, and another route could be easier. Without the hump, the barrier would be the reference's own height.", "No switching field is given, since that needs a clear barrier, and a polarisation that is sizeable and grows steadily all along the path.", "The path has a gap at every point that was calculated."]}, "run_times": {"this_property": ["The learned potential PET-OMat, screening of polarisation-switching paths (8 atoms, 2 paths): 14 s on 4 vCPUs (AMD EPYC).", "r²SCAN+rVV10 relaxation, 2 runs (8 atoms): 9 s (90 k-points, 2 steps) and 52 s (96 k-points, 13 steps) on 4 vCPUs (AMD EPYC).", "r²SCAN+rVV10 relaxation (8 atoms, 384 k-points, 2 steps): 5 s on 16 vCPUs (AMD EPYC).", "r²SCAN+rVV10 single point with band energies, 2 runs (8 atoms, 90 k-points): 5 s (bands at 10 k-points) and 6 s (bands at 98 k-points) on 4 vCPUs (AMD EPYC).", "r²SCAN+rVV10 single point with Berry-phase polarisation, 6 runs (8 atoms, 180 k-points): 7 to 10 s each on 4 vCPUs (AMD EPYC), summing to 54 s.", "Together these used 11 vCPU-minutes."]}}